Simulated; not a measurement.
{"formula": "MgCdTeSe", "space_group": "R3m", "property": "point defect", "of": {"defect": "N on Se's site"}, "method": {"name": "DD-RSH-CAM supercell at one k-point, with the atoms held where r²SCAN+rVV10 left them after a search in PBEsol, and corrected for its size", "program": "VASP 6.6.1, with our DFT code for the band gap and the permittivities, and pydefect 0.10.1 for the correction", "known_error": "Four deep acceptors' levels were 0.4 to 1.2 eV deeper than measured."}, "notes": ["Charges from +1 to −1 were calculated, in a supercell of 48 atoms whose images lie 11.7 Å apart. There, at one mean-value k-point, away from Γ, VASP relaxed ten defect structures with PBEsol, and then, with r²SCAN+rVV10, the best at each charge that the defect held. A relaxation stops, often at its first step in the second functional, once it is predicted to gain under 4 meV more in the first or 8 meV in the second, and that gain is counted. One that runs out of steps may have up to 50 meV left. The size correction (after Kumagai and Oba) uses a static permittivity of 8.5.", "Only the nearest neighbours are listed, so longer bonds may be left out.", "A shallow level's depth isn't the hybrid's own, since the model takes its mass and permittivity from the study in r²SCAN.", "The remaining notes are on the crystal's structure and ground state.", "The gap in r²SCAN+rVV10 is typically 20 to 30% too narrow, by our tests.", "With spin–orbit coupling a gap in r²SCAN+rVV10 is usually too narrow, so it needn't be nearer the real one than the gap without."], "caution": "Some of these results are doubtful; see the notes after them.", "structure": {"cell": {"a": 4.409, "c": 21.656}, "sites": [["Mg", "3a", 0, 0, 0], ["Cd", "3a", 0, 0, 0.4864], ["Te", "3a", 0, 0, 0.8709], ["Se", "3a", 0, 0, 0.364]], "relaxed_in": "r²SCAN+rVV10", "starting_structure": "a calculated one from the Alexandria database"}, "values": {"host_band_gap_eV": 2.35, "stable_charges": [0, -1], "transition_levels": [{"charges": "0/-1", "above_valence_band_eV": 0.11, "below_conduction_band_eV": 2.24, "kind": "shallow acceptor"}]}, "ground_state": {"method": "r²SCAN+rVV10", "program": "our DFT code", "energy_above_hull_meV_per_atom": 72, "magnetic_order": "none"}, "notes_on_the_results": {"notes": ["VASP then ran DD-RSH-CAM on three of the defect's structures and on the perfect cell, with the atoms held. Those are the states that were stable in r²SCAN or might become so, and the hybrid hasn't tested any other charge. The valence-band top is the perfect cell's highest level, moved by r²SCAN's step from its k-point to the true top, and the gap of 2.4 eV is DD-RSH-CAM's by our DFT code. These values leave out spin–orbit coupling, which narrows the ground state's gap by 0.26 eV. DD-RSH-CAM's share of exact exchange falls from 100% at short range to 17% at long range, which is the inverse of the crystal's electronic permittivity, and is half way between at 0.4 Å.", "As the Fermi level rises through the gap, the defect's charge goes from 0 to −1. (0/−1) is shallow: no deeper state of its hole was found, and a hydrogen-like model with a calculated band mass of 0.59 free-electron masses binds it by roughly 0.11 eV. No positive state was found to be stable in the gap (though the crossing (+1/−1) lies only 0.04 eV inside the valence band).", "Counting from the valence-band top, the study from r²SCAN+rVV10's energies, in HSE06's gap of 1.8 eV, has (0/−1) shallow, about 0.11 eV from the valence-band top by a hydrogen-like model.", "At a charge of −1, it has 3 Mg at 2.05 Å and 1 Cd at 2.20 Å, where Se had 3 Mg at 2.63 Å and 1 Cd at 2.65 Å.", "In DD-RSH-CAM some of the charge is in a band at a charge of 0, so that state is left out.", "These further numbers aren't settled. A state at a charge of 0 isn't counted, since some of the charge is in a band. If it is counted, then by DD-RSH-CAM's own states, at +1, 0 and −1, (0/−1) lies 0.30 eV above the valence-band top. The energy of so spread a hole depends on the cell. At its one k-point, the perfect crystal's highest filled level lies 0.23 eV below the valence-band top, and the hole gains up to 0.28 eV by exchange with itself."]}, "run_times": {"this_property": ["Our DFT code, r²SCAN DFPT permittivity and Born charges with their ground state (4 atoms, 196 k-points, further k-points of its own for the field's response): 46 s on 4 vCPUs (AMD EPYC).", "Our DFT code, RPA@r²SCAN dielectric matrix at one q-point with its ground state (4 atoms, 4 k-points, 1,091 empty bands, 150 eV screening cutoff): 9 s on 16 vCPUs (AMD EPYC).", "Our DFT code, DD-RSH-CAM single point (4 atoms, 108 k-points): 28 s on 16 vCPUs (AMD EPYC).", "Our DFT code, r²SCAN single point, 2 runs (4 atoms): 7 s (108 k-points) and 10 s (338 k-points) on 4 vCPUs (AMD EPYC).", "Our DFT code, r²SCAN single point with band energies, 2 runs (4 atoms, 108 k-points): 6 s (bands at 3 k-points) and 11 s (bands at 68 k-points) on 4 vCPUs (AMD EPYC).", "Our DFT code, HSE06 single point (4 atoms, 108 k-points): 18 s on 16 vCPUs (AMD EPYC).", "Our DFT code, r²SCAN single point with band energies (4 atoms, 196 k-points, bands at 4 k-points): 11 s on 4 vCPUs (Intel Xeon Platinum 8124M).", "Our DFT code, r²SCAN DFPT Γ-point phonons, permittivity and Born charges with their ground state (4 atoms, 108 k-points, 256-point k-mesh for the density and further k-points of its own for the field's response): 78 s on 4 vCPUs (Intel Xeon 6975P-C).", "pydefect, finite-size charge corrections, 11 runs: 2 to 4 s each on 4 vCPUs, summing to 25 s.", "Its runs, timed or not, include those on the perfect crystal, and the semilocal search for the defect's structures."]}}